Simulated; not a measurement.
{"formula": "KN3", "space_group": "I4/mcm", "property": "elastic stiffness", "method": {"name": "r²SCAN, from the stresses under strains of about 1% with the atoms relaxed, at 0 K", "program": "dft", "known_error": "In our tests of r²SCAN on semiconductors and insulators without moments, the bulk modulus was typically 6% from the measured one (167 crystals), and the shear modulus 4%, mostly too high (57)."}, "notes": ["The constants are the independent ones, in Voigt's notation, with x along a and y in the plane of a and b.", "The first three moduli are a polycrystal's, as Hill's means of Reuss's and Voigt's bounds, and they give the sound speeds and the Debye temperature. The hydrostatic bulk modulus is a single crystal's, in the limit of zero pressure. The minimum conductivity is Cahill's estimate of what vibrations alone would carry in the same solid fully disordered, at high temperature, and isn't the crystal's.", "An elastically stable crystal can still have unstable vibrations.", "The remaining notes are on the crystal's structure and ground state.", "r²SCAN makes azides too stable beside N₂. So an azide can seem stable though the real one would release energy by giving off N₂.", "The gap in r²SCAN is typically 20 to 30% too narrow, by our tests."], "values": {"bulk_modulus_GPa": 24.3, "shear_modulus_GPa": 14.0, "young_modulus_GPa": 35.2, "poisson_ratio": 0.26, "elastically_stable": true, "elastic_constants_GPa": {"C11": 50.5, "C12": 19.0, "C13": 12.9, "C33": 34.4, "C44": 10.9, "C66": 20.2}, "density_g_per_cm3": 2.06, "hydrostatic_bulk_modulus_GPa": 23.7, "bulk_modulus_bounds_GPa": [23.7, 25.0], "shear_modulus_bounds_GPa": [13.6, 14.4], "universal_anisotropy_index": 0.38, "bulk_over_shear_modulus": 1.74, "young_moduli_along_x_y_z_GPa": [41.3, 41.3, 29.6], "linear_compressibilities_along_x_y_z_per_TPa": [10.4, 10.4, 21.2], "longitudinal_sound_speed_km_per_s": 4.57, "transverse_sound_speed_km_per_s": 2.61, "mean_sound_speed_km_per_s": 2.9, "debye_temperature_K": 340, "minimum_lattice_thermal_conductivity_W_per_m_K": 0.85}, "measured": ["The measured bulk modulus is 18.6 GPa, at room temperature, by x-ray diffraction under pressure, on a powder (Ji et al., Journal of Physics and Chemistry of Solids, 2011).", "The measured elastic constants are C₁₃ = 11.7 GPa, C₃₃ = 32.3 GPa and C₄₄ = 8.8 GPa, by ultrasonic measurements (quoted by Ramesh Babu and Vaitheeswaran, arXiv:1311.0979, 2013).", "A bulk modulus that is fitted to volumes under pressure depends on how fast the fit lets it rise with pressure, and can be off by several per cent. At room temperature it also tends to lie below its value at 0 K.", "Crystals usually soften as they warm, so a modulus that is measured at room temperature tends to lie below the true one at 0 K.", "Measured: C13 11.7 GPa (ultrasonic).", "Measured: C33 32.3 GPa (ultrasonic).", "Measured: C44 8.8 GPa (ultrasonic).", "Measured: bulk modulus 18.6 GPa.", "Measured: bulk modulus 18.6 GPa (powder, X-ray equation of state).", "Measured: density 2.045 g/cm³.", "Measured: density 2.04 g/cm³ (293 K).", "Measured: density 2.038 g/cm³."], "structure": {"cell": {"a": 6.101, "c": 7.018}, "sites": [["K", "4a", 0, 0, 0.25], ["N", "4d", 0, 0.5, 0], ["N", "8h", 0.1363, 0.6363, 0]], "relaxed_in": "r²SCAN", "starting_structure": "a measured one from the Crystallography Open Database"}, "ground_state": {"method": "r²SCAN", "program": "dft", "energy_above_hull_meV_per_atom": 0, "magnetic_order": "none"}, "run_times": {"this_property": ["r²SCAN relaxation in a fixed cell for the elastic constants, 4 runs (8 atoms, 128 k-points): from 9 s (3 steps) to 13 s (5 steps) on 4 vCPUs, summing to 45 s."]}}